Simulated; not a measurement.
{"formula": "Ti8CN2", "space_group": "C2/m", "property": "relaxed structure and formation energy", "method": {"name": "r²SCAN", "program": "dft", "known_error": "On alloys and other crystals with few anions or none in our tests, it missed measured formation enthalpies by 0.05 eV per atom and volumes by 1.5% on average. Its competing phases and elements may have used any of our builds. Put on one zero, their energies agreed within 0.13 meV per atom in nine of ten, but about one magnetic run in fifty ended in another state."}, "notes": ["A learned potential took the relaxation's first steps, and DFT finished it. No distortion of lower symmetry was looked for, except any that an order of spins or orbitals brings, so the crystal may be unstable against one.", "The hull is built from a list of measured and predicted phases of these elements, in the same method. Most of those were relaxed by a learned potential and then loosely by DFT, which in a few left the potential's cell as it was.", "In our tests the cohesive energies of 22 transition metals missed by 0.4 eV per atom on average, and a compound carries its elements' errors in proportion.", "The states at the Fermi level are averaged over about 0.1 eV.", "A label such as Ti1 counts that element's sites, in the structure's order.", "The formation energy is relative to ω-Ti (lower in r²SCAN than its usual form), graphite and N₂ molecules.", "Our list of phases has no other structure of this formula, so none was compared."], "structure": {"cell": {"a": 9.451, "b": 7.031, "c": 4.516, "beta": 90.69}, "sites": [["Ti", "4i", 0.1772, 0, 0.7386], ["Ti", "4i", 0.3917, 0, 0.2493], ["Ti", "8j", 0.1059, 0.2089, 0.2425], ["C", "2a", 0, 0, 0], ["N", "4i", 0.3897, 0, 0.7496]], "relaxed_in": "r²SCAN", "before_relaxation": {"source": "a calculated one from the Alexandria database", "space_group": "C2/m", "cell": {"a": 9.489, "b": 7.069, "c": 4.517, "beta": 90.82}, "sites": [["Ti", "4i", 0.1766, 0, 0.7377], ["Ti", "4i", 0.3921, 0, 0.2495], ["Ti", "8j", 0.1066, 0.2088, 0.2419], ["C", "2a", 0, 0, 0], ["N", "4i", 0.3895, 0, 0.7484]]}}, "values": {"formation_energy_eV_per_atom": -0.919, "energy_above_hull_meV_per_atom": 86, "cohesive_energy_eV_per_atom": 5.89, "band_gap_eV": 0.0, "states_at_fermi_level_per_eV_per_atom": 0.4, "unenhanced_sommerfeld_coefficient_mJ_per_K2_per_mol_of_atoms": 0.94, "density_g_per_cm3": 4.68, "volume_Å3_per_atom": 13.64, "magnetic_order": "none", "dimensions_of_bonding": 3, "is_polar": false, "nearest_neighbours_Å": {"Ti–N": 2.01, "Ti–C": 2.06}, "neighbours": {"Ti1": "1 N at 2.01 Å, 1 C at 2.06 Å (N–Ti–C 144°) and 10 Ti at 2.76 to 3.05 Å", "Ti2": "3 N (1 at 2.07 and 2 at 2.26 Å) and 12 Ti at 2.88 to 3.08 Å", "Ti3": "1 N at 2.05 Å, 1 C at 2.08 Å (N–Ti–C 136°) and 11 Ti at 2.76 to 3.09 Å", "C": "6 Ti (2 at 2.06 and 4 at 2.08 Å) [CTi₆ octahedron, angles 85 to 95°]", "N": "6 Ti at 2.01 to 2.26 Å [NTi₆ octahedron, uneven bonds]"}, "lowest_mixture_of_other_formulas": [{"formula": "Ti6CN2", "space_group": "P4_2/mnm", "share_of_atoms": 0.818, "formation_energy_eV_per_atom": -1.229, "structure_is_from": "Alexandria"}, {"formula": "Ti", "share_of_atoms": 0.182}], "energy_above_that_mixture_meV_per_atom": 86}, "notes_on_the_results": {"notes": ["Through their 1 C and 1 N, Ti1 and Ti3 each share corners with 10 Ti (Ti–C/N–Ti 85 to 180°). Through its 3 N, Ti2 shares edges with 2 Ti, and corners with 11 Ti (Ti–N–Ti 89 to 179°).", "No lower state came from starting with parallel spins."]}, "run_times": {"relaxation_and_ground_state": ["The learned potential PET-MAD, first guess at the structure, which DFT may not use (11 atoms): 14 s on 4 vCPUs (Intel Xeon).", "r²SCAN single point, 5 runs (11 atoms): from 11 s (72 k-points, spin-polarised) to 33 s (588 k-points) on 4 vCPUs (Intel Xeon), summing to 1.7 min.", "r²SCAN relaxation (11 atoms, 256 k-points, 5 steps): 16 s on 4 vCPUs (AMD EPYC 9R45).", "r²SCAN single point with band energies (11 atoms, 288 k-points, bands at 418 k-points): 3 s on one H100 GPU.", "Together these used 8.9 vCPU-minutes and 3 s of an H100."]}}